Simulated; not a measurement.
{"formula": "Zr3GaC2", "space_group": "P6_3/mmc", "property": "optical response and colour of a metal", "method": {"name": "r²SCAN", "program": "dft", "known_error": "In our tests on 21 metals, its reflectance near 633 nm missed the measured one by 4 percentage points in the median, but by 19 to 28 in copper, TiN and AuAl₂, and in an earlier test by 38 in VN."}, "notes": ["The spectrum is that of independent particles, without local fields or spin–orbit coupling. The free electrons' damping isn't calculated, but taken as 0.1 eV. The transitions between bands are smeared by 0.1 eV, and their lifetimes, which would smooth peaks and dips, are left out.", "A reflectance is a flat surface's at normal incidence, and the colour is that of its mirror reflection in daylight. They and ε are means over polarisations. The film is free-standing and has that mean ε, and the sunlight is AM1.5G. The sphere is far smaller than the wavelength, and a value for a range is a mean over photon energy.", "The lowest plasmon is taken as the first energy at which ε₁ rises through zero with an ε₂ under 2, or under 5 if that zero is sharp. The strongest peak of energy loss can lie far higher. Over 8 eV ε₁ often grazes zero, so the plasmon can be many eV wide, and another zero could have counted. Its energy hasn't been tested against measurement."], "values": {"unscreened_plasma_energy_of_free_electrons_eV": 3.7, "least_unscreened_plasma_energy_over_polarisations_eV": 1.87, "polarisation_of_plasmon_and_onset": "across c", "lowest_plasmon_eV": 17.3, "interband_onset_eV": null, "reflectance_percent": {"450 nm": 44, "550 nm": 49, "633 nm": 48, "650 nm": 48}, "permittivity_at_633_nm": {"ε1": 5.3, "ε2": 18}, "interband_ε2": {"0.5 eV": 35, "0.75 eV": 27, "1 eV": 23, "1.25 eV": 18, "1.5 eV": 17, "2 eV": 18, "3 eV": 13, "5 eV": 10}, "colour_CIELAB": {"L*": 75, "a*": -2, "b*": 4, "C*": 5}, "sunlight_absorbed_by_an_opaque_piece_percent": 49, "daylight_through_a_10_nm_film_percent": 26, "width_of_hyperbolic_range_eV": 0.0, "absorption_of_a_small_sphere_in_water_um2_per_um3": {"400 to 700 nm": 15, "700 to 1350 nm": 6.3}, "mean_interband_ε2_from_800_to_2500_nm": 23}, "structure": {"cell": {"a": 3.345, "c": 19.485}, "sites": [["Zr", "2a", 0, 0, 0], ["Zr", "4f", "1/3", "2/3", 0.1333], ["Ga", "2b", 0, 0, 0.25], ["C", "4f", "1/3", "2/3", 0.5726]], "relaxed_in": "r²SCAN", "starting_structure": "a calculated one, made by putting other elements into a structure from the Materials Project or the Crystallography Open Database and relaxing it with the learned potential PET-OMat"}, "ground_state": {"method": "r²SCAN", "program": "dft", "energy_above_hull_meV_per_atom": 0, "magnetic_order": "none"}, "notes_on_the_results": {"notes": ["The DFT code found the electrons' ground state again for the spectrum, with its own PAW datasets, at the structure that an earlier build had relaxed. The spectrum's ε₁ includes, at each photon energy, the part from the empty bands above those that are summed, and from the atoms' cores where their datasets allow that.", "The free electrons' plasma energy is 3.70 eV (4.3 across c and 1.9 along c). The plasmon is given for light polarised across c, where the crystal conducts best. That polarisation's ε₁ first rises through zero at 1.37 eV, but with an ε₂ of 16 that is too damped to count as a plasmon. The lowest zero that is sharp, or has little loss, is the plasmon at 17.30 eV.", "Up to 8 eV, the mean ε₂ of the transitions between bands has a local peak of 11 at 4.7 eV. For light polarised across c, the ε₂ of the transitions between bands is already over 1 at 0.3 eV, the lowest energy that is looked at, so no onset is given. A clear window, in which it stays under 1 just above the plasmon, is looked for only where the plasmon lies under 5 eV.", "The absorption of a small sphere of it in water has no strong, clear peak between 0.5 and 5 eV, but rises to 46 μm² per μm³ by 5 eV. The sphere's plasmon needs ε₁ near −3.5 and a small ε₂.", "From 0.3 eV, the lowest energy that is looked at, to 1.36 eV, ε₁ is negative for one polarisation and positive for another, and that is the widest of several such stretches. But to count as hyperbolic it has to be larger in size than ε₂ in both, and no such range is 0.05 eV wide. Within that stretch it comes nearest at 0.68 eV, where ε is −26 + 38i across c and 18 + 27i along c.", "ε₁ only grazes zero at the plasmon of 17.30 eV, so a small change in ε₁ would remove that crossing. At energies just above the plasmon it stays under 0.02, and it turns negative again at 17.45 eV. Its widest positive stretch after that is from 18.84 eV to the spectrum's end, at 24.00 eV."]}, "run_times": {"this_property": ["r²SCAN single point with independent-particle optics (12 atoms, 507 k-points, 89 empty bands, k·p interpolation between the k-points): 21 s on 16 vCPUs (Intel Xeon)."]}}